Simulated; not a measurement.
{"formula": "YAl2", "space_group": "Fd-3m", "property": "relaxed structure and ground state", "method": {"name": "optB86b-vdW", "program": "VASP 6.6.1", "in_general": "The crystal is relaxed with density functional theory in VASP, a plane-wave PAW code, using optB86b-vdW, a nonlocal van der Waals functional, with spin. DFT starts from a learned potential's guess (PET-MAD or PET-OMat) where that lies near the starting structure, and from the starting structure too where the guess goes far. A few collinear magnetic orders are tried wherever a moment survives, and the relaxation keeps the starting symmetry unless such an order lowers it. All this is at 0 K, for perfectly ordered crystals, without zero-point energy, spin–orbit coupling or a Hubbard U. VASP gives the energies, forces and stresses, and our own optimiser moves the atoms and the cell, with the stress corrected for the finite cutoff."}, "values": {"volume_Å3_per_atom": 20.08, "density_g_per_cm3": 3.94, "formation_energy_eV_per_atom": -0.563, "band_gap_eV": 0.0, "magnetic_order": "none"}, "structure": {"origin_choice": 2, "cell": {"a": 7.84}, "sites": [["Y", "8a", 0.125, 0.125, 0.125], ["Al", "16d", 0.5, 0.5, 0.5]], "relaxed_in": "optB86b-vdW", "starting_structure": "a calculated one from the Materials Project", "before_relaxation": {"space_group": "Fd-3m", "origin_choice": 2, "cell": {"a": 7.849}, "sites": [["Y", "8a", 0.125, 0.125, 0.125], ["Al", "16d", 0.5, 0.5, 0.5]]}}, "notes_on_the_results": {"notes": ["Relaxed YAl₂: space group Fd-3m, 6 atoms in the primitive cell, 20.08 Å³ per atom, 3.94 g/cm³", "Neighbours: Y has 12 Al at 3.25 Å and 4 Y at 3.39 Å. Al has 6 Al at 2.77 Å and 6 Y at 3.25 Å [icosahedron].", "Formation energy: −0.563 eV per atom, from hcp Y (space group P6_3/mmc) and fcc Al (space group Fm-3m).", "Magnetism: no moments. No lower state came from starting with parallel spins.", "Band gap (optB86b-vdW): none, so it is a metal. The density of states at the Fermi level, averaged over about 0.1 eV, is 0.67 per eV per atom."]}, "run_times": {"this_calculation": ["VASP, optB86b-vdW single point, 4 runs (6 atoms): from 23 s (6×6×6 k-mesh, light settings) to 49 s (6×6×6 k-mesh, spin-polarised, light settings) on 16 vCPUs, summing to 2.4 min.", "The learned potential PET-OMat, finite-difference Hessian to precondition DFT's relaxation (6 atoms): 13 s on 4 vCPUs (AMD EPYC).", "VASP, optB86b-vdW relaxation (6 atoms, 6×6×6 k-mesh, 3 steps): 1.9 min on 16 vCPUs (AMD EPYC).", "VASP, optB86b-vdW single point with band energies (6 atoms, 7×7×7 k-mesh, bands at 45 k-points): 40 s on 16 vCPUs (AMD EPYC).", "Together these used 79 vCPU-minutes."]}}